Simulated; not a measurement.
{"formula": "C12H11Br2NO4", "space_group": "P-1", "property": "electric field gradients and quadrupole couplings", "method": {"name": "r²SCAN+rVV10", "program": "dft", "known_error": "In our tests on 74 crystals, 83 quadrupole couplings of various elements lay typically 10% from the measured ones, and within 25% four times in five, though small ones can be far off."}, "notes": ["The gradients are for atoms at rest. Vzz is the tensor's principal value of largest size. A coupling is the size of eQVzz/h, for the isotope's tabulated quadrupole moment Q (Stone, IAEA, INDC(NDS)-0833, 2021). A site's number counts its element's sites in the structure's order.", "Our tests had no ²H, and no ¹⁴N in a molecule. Where water or a CH₃, NH₃ or NH₄ group turns, a measured coupling is an average, and can be far smaller.", "The remaining notes are on the crystal's structure and ground state.", "In a crystal of molecules, the gap in r²SCAN+rVV10 was typically 35 to 45% narrower than by G₀W₀ in our tests."], "caution": "Some of these results are doubtful; see the notes after them.", "structure": {"cell": {"a": 7.294, "b": 8.749, "c": 10.775, "alpha": 79.33, "beta": 76.13, "gamma": 82.75}, "sites": [["C", "2i", 0.021, 0.355, 0.167], ["C", "2i", 0.1783, 0.5822, 0.8358], ["C", "2i", 0.1907, 0.1665, 0.6574], ["C", "2i", 0.1991, 0.1141, 0.7855], ["C", "2i", 0.2165, 0.0657, 0.5682], ["C", "2i", 0.235, 0.9542, 0.8264], ["C", "2i", 0.2432, 0.8957, 0.9643], ["C", "2i", 0.2545, 0.9081, 0.6102], ["C", "2i", 0.2642, 0.849, 0.7382], ["C", "2i", 0.2958, 0.958, 0.1546], ["C", "2i", 0.4138, 0.522, 0.2429], ["C", "2i", 0.4859, 0.3539, 0.2547], ["H", "2i", 0.0352, 0.3016, 0.2645], ["H", "2i", 0.0674, 0.267, 0.1036], ["H", "2i", 0.1111, 0.4505, 0.1306], ["H", "2i", 0.1662, 0.9104, 0.2137], ["H", "2i", 0.1781, 0.196, 0.8528], ["H", "2i", 0.2134, 0.1098, 0.468], ["H", "2i", 0.2667, 0.5283, 0.2963], ["H", "2i", 0.3229, 0.0613, 0.1876], ["H", "2i", 0.4142, 0.8689, 0.1566], ["H", "2i", 0.4199, 0.5724, 0.1416], ["H", "2i", 0.4998, 0.5898, 0.2787], ["O", "2i", 0.2217, 0.7627, 0.0184], ["O", "2i", 0.2223, 0.4511, 0.8852], ["O", "2i", 0.2766, 0.0085, 0.0226], ["O", "2i", 0.3804, 0.249, 0.292], ["N", "2i", 0.3177, 0.6869, 0.7732], ["Br", "2i", 0.1456, 0.3821, 0.5982], ["Br", "2i", 0.297, 0.7718, 0.487]], "relaxed_in": "r²SCAN+rVV10", "starting_structure": "a measured one from the Crystallography Open Database"}, "values": {"sites": {"C1": {"Vzz_1e21_V_per_m2": 1.05, "asymmetry": 0.64}, "C2": {"Vzz_1e21_V_per_m2": 3.8, "asymmetry": 0.94}, "C3": {"Vzz_1e21_V_per_m2": -3.32, "asymmetry": 0.45}, "C4": {"Vzz_1e21_V_per_m2": 2.94, "asymmetry": 0.38}, "C5": {"Vzz_1e21_V_per_m2": 2.76, "asymmetry": 0.39}, "C6": {"Vzz_1e21_V_per_m2": 1.88, "asymmetry": 0.63}, "C7": {"Vzz_1e21_V_per_m2": -3.05, "asymmetry": 0.99}, "C8": {"Vzz_1e21_V_per_m2": -3.21, "asymmetry": 0.65}, "C9": {"Vzz_1e21_V_per_m2": -2.0, "asymmetry": 0.35}, "C10": {"Vzz_1e21_V_per_m2": 5.23, "asymmetry": 0.1}, "C11": {"Vzz_1e21_V_per_m2": 1.28, "asymmetry": 0.45}, "C12": {"Vzz_1e21_V_per_m2": 3.87, "asymmetry": 0.82}, "H1": {"Vzz_1e21_V_per_m2": 2.79, "asymmetry": 0.02, "isotope": "2H", "quadrupole_coupling_size_MHz": 0.193, "highest_NQR_line_MHz": 0.146}, "H2": {"Vzz_1e21_V_per_m2": 2.8, "asymmetry": 0.03, "isotope": "2H", "quadrupole_coupling_size_MHz": 0.193, "highest_NQR_line_MHz": 0.147}, "H3": {"Vzz_1e21_V_per_m2": 2.83, "asymmetry": 0.04, "isotope": "2H", "quadrupole_coupling_size_MHz": 0.195, "highest_NQR_line_MHz": 0.148}, "H4": {"Vzz_1e21_V_per_m2": 2.76, "asymmetry": 0.1, "isotope": "2H", "quadrupole_coupling_size_MHz": 0.191, "highest_NQR_line_MHz": 0.148}, "H5": {"Vzz_1e21_V_per_m2": 2.74, "asymmetry": 0.06, "isotope": "2H", "quadrupole_coupling_size_MHz": 0.189, "highest_NQR_line_MHz": 0.145}, "H6": {"Vzz_1e21_V_per_m2": 2.78, "asymmetry": 0.08, "isotope": "2H", "quadrupole_coupling_size_MHz": 0.192, "highest_NQR_line_MHz": 0.148}, "H7": {"Vzz_1e21_V_per_m2": 2.79, "asymmetry": 0.04, "isotope": "2H", "quadrupole_coupling_size_MHz": 0.193, "highest_NQR_line_MHz": 0.146}, "H8": {"Vzz_1e21_V_per_m2": 2.68, "asymmetry": 0.09, "isotope": "2H", "quadrupole_coupling_size_MHz": 0.185, "highest_NQR_line_MHz": 0.143}, "H9": {"Vzz_1e21_V_per_m2": 2.75, "asymmetry": 0.1, "isotope": "2H", "quadrupole_coupling_size_MHz": 0.19, "highest_NQR_line_MHz": 0.147}, "H10": {"Vzz_1e21_V_per_m2": 2.77, "asymmetry": 0.04, "isotope": "2H", "quadrupole_coupling_size_MHz": 0.191, "highest_NQR_line_MHz": 0.145}, "H11": {"Vzz_1e21_V_per_m2": 2.81, "asymmetry": 0.05, "isotope": "2H", "quadrupole_coupling_size_MHz": 0.194, "highest_NQR_line_MHz": 0.148}, "O1": {"Vzz_1e21_V_per_m2": -15.3, "asymmetry": 0.06, "isotope": "17O", "quadrupole_coupling_size_MHz": 9.49, "highest_NQR_line_MHz": 2.84}, "O2": {"Vzz_1e21_V_per_m2": -16.3, "asymmetry": 0.09, "isotope": "17O", "quadrupole_coupling_size_MHz": 10.1, "highest_NQR_line_MHz": 3.03}, "O3": {"Vzz_1e21_V_per_m2": 15.4, "asymmetry": 0.35, "isotope": "17O", "quadrupole_coupling_size_MHz": 9.54, "highest_NQR_line_MHz": 2.8}, "O4": {"Vzz_1e21_V_per_m2": -16.4, "asymmetry": 0.04, "isotope": "17O", "quadrupole_coupling_size_MHz": 10.2, "highest_NQR_line_MHz": 3.05}, "N": {"Vzz_1e21_V_per_m2": -8.81, "asymmetry": 0.21, "isotope": "14N", "quadrupole_coupling_size_MHz": 4.36, "highest_NQR_line_MHz": 3.5}, "Br1": {"Vzz_1e21_V_per_m2": 76.5, "asymmetry": 0.15, "Vzz_axis": "towards a neighbouring C", "isotope": "79Br", "quadrupole_coupling_size_MHz": 571, "highest_NQR_line_MHz": 287}, "Br2": {"Vzz_1e21_V_per_m2": 76.9, "asymmetry": 0.12, "Vzz_axis": "towards a neighbouring C", "isotope": "79Br", "quadrupole_coupling_size_MHz": 574, "highest_NQR_line_MHz": 288}}}, "ground_state": {"method": "r²SCAN+rVV10", "program": "dft", "energy_above_hull_meV_per_atom": 272, "magnetic_order": "none"}, "notes_on_the_results": {"notes": ["By Löwdin's projections, Br1's p orbital along the axis of Vzz holds 1.18 electrons, and the two across it 1.94 each on average; Br2's p orbital along the axis of Vzz holds 1.18 electrons, and the two across it 1.94 each on average. These counts move charge from anions to cations, so they compare only between sites with like neighbours, and to about 0.03 electron. In our tests such counts followed large changes of a gradient, but not always those of about 10%.", "Where the asymmetry is near 1, Vzz's sign and axis say little.", "The remaining notes are on the crystal's structure and ground state.", "Its volume ends 6% smaller than in the measured structure from which it began. The calculation leaves out thermal and zero-point expansion."]}, "run_times": {"this_property": ["r²SCAN+rVV10 single point with electric field gradients (60 atoms, 60 k-points): 46 s on 16 vCPUs (Intel Xeon).", "r²SCAN+rVV10 single point (60 atoms, 60 k-points): 74 s on 16 vCPUs (Intel Xeon).", "Together these used 32 vCPU-minutes."]}}